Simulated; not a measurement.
{"series": "Loss of NH2 from B(NH2)ₙ(NMe2)₃₋ₙ as a radical, in the gas", "what_changes": "the number of NH2 ligands, n", "about": "These values are gathered from the members' own records, and the series may have further members that aren't given here. A pair of members is compared in the methods that have both. The methods disagree on it if two put it in opposite orders, each by more than any stated margin, and it's otherwise too close to tell if one is within that margin. Signs are counted likewise. A percentage is null where the mean size is within the margin. Agreement between methods doesn't show that they're right.", "quantities": [{"quantity": "the reaction's enthalpy at 298 K, in kJ/mol", "methods_and_checks": ["Single points, in Gaussian bases, on PBE0-D3(BJ) structures, with shared vibrational and spin–orbit terms. CCSD(T) is in a triple-zeta basis, with MP2's correction to quadruple zeta. A member may never have been made. The check that follows covers only the members that are marked as within it. On 36 measured main-group bond enthalpies (nearly all to H, halogens or alkyls, and none of them to Ga or In), ωB97M-V is off by a mean of 10 kJ/mol (3.1%), and passes the marks that were set beforehand."], "members": [{"member": "B(NH2)(NMe2)2", "ωB97M-V": 523.5, "PBE0-D3(BJ)": 499.0, "r²SCAN-D4": 482.7, "ωB97M(2)": 518.9, "CCSD(T)": 509.2}, {"member": "B(NH2)2(NMe2)", "ωB97M-V": 523.1, "PBE0-D3(BJ)": 498.8, "r²SCAN-D4": 481.8, "ωB97M(2)": 518.5, "CCSD(T)": 510.0}, {"member": "B(NH2)3", "ωB97M-V": 527.4, "PBE0-D3(BJ)": 504.5, "r²SCAN-D4": 487.5, "ωB97M(2)": 524.6, "CCSD(T)": 516.0}], "agreement": {"margin": 4.0, "all methods": {"on_each_member's_sign": {"agree": 3, "disagree": 0}, "on_each_pair's_order": {"agree": 1, "disagree": 0, "too_close_to_tell": 2}}, "PBE0-D3(BJ) against ωB97M-V": {"on_each_member's_sign": {"agree": 3, "disagree": 0}, "on_each_pair's_order": {"agree": 1, "disagree": 0, "too_close_to_tell": 2}, "mean_difference": -23.9, "mean_absolute_difference_as_percent_of_the_mean_size": 4.6, "mean_absolute_difference_in_changes_between_members_as_percent_of_their_mean_size": null}, "r²SCAN-D4 against ωB97M-V": {"on_each_member's_sign": {"agree": 3, "disagree": 0}, "on_each_pair's_order": {"agree": 1, "disagree": 0, "too_close_to_tell": 2}, "mean_difference": -40.7, "mean_absolute_difference_as_percent_of_the_mean_size": 7.8, "mean_absolute_difference_in_changes_between_members_as_percent_of_their_mean_size": null}, "ωB97M(2) against ωB97M-V": {"on_each_member's_sign": {"agree": 3, "disagree": 0}, "on_each_pair's_order": {"agree": 1, "disagree": 0, "too_close_to_tell": 2}, "mean_difference": -4.0, "mean_absolute_difference_as_percent_of_the_mean_size": 0.8, "mean_absolute_difference_in_changes_between_members_as_percent_of_their_mean_size": null}, "CCSD(T) against ωB97M-V": {"on_each_member's_sign": {"agree": 3, "disagree": 0}, "on_each_pair's_order": {"agree": 1, "disagree": 0, "too_close_to_tell": 2}, "mean_difference": -12.9, "mean_absolute_difference_as_percent_of_the_mean_size": 2.5, "mean_absolute_difference_in_changes_between_members_as_percent_of_their_mean_size": null}}}, {"quantity": "the length of the bond that breaks, in Å", "methods_and_checks": ["Relaxed in PBE0-D3(BJ), in the DFT code. On 33 measured gas-phase bond lengths, PBE0-D3(BJ) is off by a mean of 0.009 Å (0.5%), and passes the marks that were set beforehand."], "members": [{"member": "B(NH2)(NMe2)2", "PBE0-D3(BJ)": 1.427}, {"member": "B(NH2)2(NMe2)", "PBE0-D3(BJ)": 1.43}, {"member": "B(NH2)3", "PBE0-D3(BJ)": 1.426}]}]}